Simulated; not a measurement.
{"formula": "SrS3", "space_group": "Aea2", "property": "surface energy and band edges", "of": {"face": "(0 1 0)", "termination": "S, with SrS at 1.36 Å beneath it as cut"}, "method": {"name": "r²SCAN+rVV10 on a slab, with HSE06 for the band edges that are marked so", "program": "dft", "known_error": "In our tests on ten faces, ionisation energies were on average 0.4 eV off in HSE06 and 0.8 in r²SCAN, and up to 1.1 and 1.7 too low (MgO), and seven faces' affinities 0.3 and 0.4 eV off on average, and up to 0.9 and 1.2; the surface energy is untested."}, "notes": ["The cut breaks 8.3 Sr–S (3.03 Å) bonds per nm², for the two new faces together.", "The slab is bare and stoichiometric. A learned potential (PET-OMat) chose its cut and starting positions, from which r²SCAN+rVV10 relaxed it, with its middle held. A reconstruction may have been missed.", "The remaining notes are on the crystal's structure and ground state.", "A real form can lie above another if it is made at high pressure or temperature. DFT can also misrank two forms, as r²SCAN puts rutile above anatase, and hcp Co above bcc.", "The gap in r²SCAN+rVV10 is typically 20 to 30% too narrow, by our tests."], "values": {"surface_energy_J_per_m2": 0.44, "ionisation_energy_eV": 4.91, "electron_affinity_eV": 3.66, "ionisation_energy_hse06_eV": 5.34, "electron_affinity_hse06_eV": 3.31, "gap_at_face_eV": 1.25, "tensile_surface_stress_averaged_over_directions_N_per_m": 0.6, "outer_atoms_move_out_from_slab_middle_A": {"S": 0.06}}, "structure": {"cell": {"a": 6.825, "b": 8.121, "c": 7.088}, "sites": [["Sr", "4a", 0, 0, 0], ["S", "4a", 0, 0, 0.4635], ["S", "8b", 0.1394, 0.1673, 0.6405]], "relaxed_in": "r²SCAN+rVV10", "starting_structure": "a calculated one from the Materials Project", "slab": {"atoms": 40, "thickness_A": 20.3, "surface_cell": {"a": 6.83, "b": 7.09, "gamma": 90.0}}}, "ground_state": {"method": "r²SCAN+rVV10", "program": "dft", "energy_above_hull_meV_per_atom": 22, "magnetic_order": "none"}, "notes_on_the_results": {"notes": ["The remaining notes are on the crystal's structure and ground state.", "Another structure of this formula, one built by analogy with a form of BaS₃, in space group P-42_1m, lies 10 meV per atom below the crystal."]}, "run_times": {"this_property": ["The learned potential PET-OMat, first guess at the structure, which DFT may not use (8 atoms): 5 s on 4 vCPUs (AMD EPYC).", "The learned potential PET-OMat, screening and relaxations of candidate slabs, 3 runs (at most 128 atoms): from 45 s (1 face) to 3.9 min (12 faces) on 16 vCPUs (AMD EPYC), summing to 6.7 min.", "r²SCAN+rVV10 relaxation in a fixed cell, 7 runs (cell with vacuum): from 8 s (16 atoms, 9 k-points, 6 steps) to 2.2 min (24 atoms, 42 k-points, 16 steps) on 16 vCPUs (AMD EPYC), summing to 5.4 min.", "r²SCAN+rVV10 single point, 7 runs: from 7 s (8 atoms, 54 k-points) to 27 s (24 atoms, 9 k-points, cell with vacuum) on 4 vCPUs (AMD EPYC), summing to 1.9 min.", "r²SCAN+rVV10 single point, 10 runs: from 10 s (24 atoms, 12 k-points, cell with vacuum) to 1.8 min (32 atoms, 88 k-points, cell with vacuum) on 16 vCPUs (AMD EPYC), summing to 7.1 min.", "r²SCAN+rVV10 single point with band energies, 2 runs (cell with vacuum): 26 s (24 atoms, 16 k-points, bands at 38 k-points) and 51 s (40 atoms, 9 k-points, bands at 16 k-points) on 16 vCPUs (AMD EPYC).", "r²SCAN+rVV10 single point with band energies, 2 runs (8 atoms, bands at 1 k-point): 6 s (45 k-points) and 9 s (108 k-points) on 4 vCPUs (AMD EPYC).", "HSE06 single point with band energies (8 atoms, 108 k-points, bands at 2 k-points): 21 s on 16 vCPUs (Intel Xeon).", "HSE06 single point, 3 runs (cell with vacuum): from 20 s (24 atoms, 4 k-points) to 79 s (24 atoms, 12 k-points) on 16 vCPUs (AMD EPYC), summing to 2.0 min.", "Together these used 6.2 vCPU-hours.", "These runs were for 4 cuts of its faces together."]}}